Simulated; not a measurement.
{"reaction": "[Mg(H₂O)₆]²⁺ + NH₃ ⇌ [Mg(NH₃)(H₂O)₅]²⁺ + H₂O", "what": "Binding of NH₃, to give Mg(II) with 1 × ammonia, at a net charge of +2", "ligand": {"name": "ammonia", "as_a_neutral_molecule": "NH₃", "SMILES_without_its_movable_protons,_and_with_its_donors_numbered": "[NH3:1]"}, "about": "An equilibrium in water at 25 °C and infinite dilution, of the sort that decides what wet etches, cleans and polishes dissolve and keep in solution. A complex here has one central atom, and is given in its lowest form found, with whatever number of bound waters that has. Ions and ligands are crossed to fill series, so many of these species would really precipitate, polymerise or react further, or form too slowly to be seen, and none of that is considered.", "series": ["Binding of NH₃, to give M(II) with 1 × ammonia, at a net charge of +2", "Binding of L, with a charge of 0, to give Mg(II) with 1 × L, at a net charge of +2", "Binding of NH₃, to give Mg(II) with n × ammonia, at a net charge of +2"], "method": {"solvent": "There are two models of the water, both inside a continuum. The fuller one gives each solute 12 explicit outer waters, beyond any that are bound to its centre. The other has no outer waters. The continuum has no hydrogen bonds, and hydrates small or highly charged ions too weakly, so without outer waters a reaction that neutralises charge is often too favourable by many powers of ten.", "structures": "The learned potential OrbMol-v2, with a cheap continuum and corrections from DFT, searched the number of bound waters, the donors, the protons' places, the shape and the conformation. The lowest forms were then relaxed in B3LYP-D4 by PySCF, in C-PCM water with SMD's radii, with def2-SVP on H to F, def2-TZVP on heavier atoms (less the main groups' f functions), and diffuse functions on N, chalcogens and halogens. They were ranked by their free energy in ωB97M-V, the main method, less 8 kJ/mol for each bound water, which is our estimate of its gain from outer waters. The lowest was given outer waters, as were any close second and any likely form with one or two more bound waters, which may last only among outer ones. The lowest of those was then taken, by that method and the potential's vibrations, or by DFT's own where those were in doubt. It's used in every method. The model with no outer waters uses the form from which that cluster was begun, which needn't be its own lowest. Except under its clusters, a species is described below as it is with no outer waters.", "outer_waters": "The learned potential searched about 250 arrangements of the outer waters on that form, and B3LYP-D4 relaxed the whole of the likeliest cluster in which the solute keeps its protons and ligands. Its vibrations are from one-sided differences of DFT's forces, less the potential's estimate of their anharmonic error. A solute X has the chemical potential of X(H₂O)₁₂, less that of (H₂O)₁₂ at a twelfth of the liquid's concentration. One minimum so stands for the liquid's many arrangements. Bound waters may come off as it relaxes, which leaves more than 12 outer ones, and those further ones are subtracted at water's own chemical potential. The solute's conformation isn't searched again among the waters, so it may keep an inner hydrogen bond that they would really open. A free ligand, or an ion with only water's ligands, usually has the mean of two or three independent searches. Any CCSD(T) value with outer waters is ωB97M-V's, plus what CCSD(T) changes in the reaction without them, in which each proton is for this counted as H₃O⁺ less H₂O. There is none if a species has another form among the waters.", "free_energies": "All methods share the terms for nuclear motion: a rigid rotor with B3LYP-D4's unscaled harmonic vibrations, from differences of its forces, with Grimme's free-rotor entropy for modes under about 100 cm⁻¹. Small imaginary wavenumbers, which waters' nearly free turns often give, count as real. The terms include the spin's multiplicity and the symmetry number, which for a complex and its clusters is that of its donors on the nearest ideal polyhedron, halved if it's chiral and its ligand isn't. A linear complex has the whole molecule's, if that is larger. Other forms, conformers and orbital degeneracy aren't counted. Solutes are at 1 mol/L, and water is the pure liquid.", "energies": "Final energies are single points by PySCF, in the def2-TZVPD basis with density fitting, in SMD's continuum of water at 25 °C, with SMD18's radii for Br and I and at least 2 Å for each metal. Elements past Kr have def2's scalar-relativistic core potentials, and there is no other relativity, no spin–orbit coupling and no counterpoise correction. The second continuum is C-PCM, with 1.2 times the van der Waals radii (1.32 Å for H, and at least 2.4 Å for metals) and no surface tensions. The values in a vacuum are on the same structures. There most ions with two or more negative charges don't bind their last electrons, which only the basis holds in.", "water": "With outer waters, a water molecule's chemical potential is the step from (H₂O)₁₂ to (H₂O)₁₃, by the means of about 16 searches of each. Without them, it's that of one molecule in the continuum, at 55.34 mol/L.", "properties": "Charges, spins and Wiberg's bond orders are of ωB97M-V's orbitals in SMD, in intrinsic atomic orbitals that are built on the free atoms' Hartree–Fock orbitals. The frontier levels are that calculation's too, where the lowest empty one is often a diffuse state, and the dipole is about the centre of mass.", "tests": "Of 464 species that were searched again with twice the starts, 13 came out over 14 kJ/mol lower with outer waters, which is 2.5 powers of ten in a constant, and 13 as much higher. The largest fall was 25 kJ/mol. Of 925 searches of outer waters on ions that had several, 1 ended over 25 kJ/mol above their middle one, or the lower of two. Such a stray is left out, but wouldn't be noticed in a complex with a ligand, which nearly always has only one. In 189 reactions with no outer waters, ωB97M-V/def2-QZVPPD was 2.9 kJ/mol from the main method on average (4.2% of their free energies' mean size). In 189 reactions with no outer waters, ωB97M-V by Psi4 was 0.9 kJ/mol from the main method on average (1.3% of their free energies' mean size).", "runs": "The runs below include those on rival forms, whose warnings needn't apply to the forms that are used."}, "results": [{"model": "with 12 outer waters", "equation": "[Mg(H₂O)₆]²⁺ + NH₃ ⇌ [Mg(NH₃)(H₂O)₅]²⁺ + H₂O", "known_error": "Against 553 binding constants that were measured, or follow from measured constants, ωB97M-V's values with 12 outer waters were 2.5 powers of ten off on average (50% of their mean size), with a mean error of +1.8. The other methods' average misses were: PBE0-D3(BJ) 3.3, r²SCAN-D4 2.9, CCSD(T) 2.5 (on 131). Between like-charged cases that differ only in the ion or the ligand, the 2741 changes were off by 67% of their measured mean size, and 92% of the 1754 of a power of ten or more had the right sign. Within one oxidation state, the 2708 changes were off by 67% of their measured mean size, and 92% of the 1736 of a power of ten or more had the right sign. The check of ωB97M-V, whose marks were 2 powers of ten, 50% and 85%, was missed. For the 270 with a ligand that we class, like this one, as binding by one donor, the mean error was +0.3, with a standard deviation of 1.9. For the 78 with this case's charges, the mean error was +2.4, with a standard deviation of 1.8. For the 8 with this ion, the mean error was +4.2, with a standard deviation of 4.9. For the 23 with this ligand, the mean error was +1.3, with a standard deviation of 1.1.", "scatter": "Independent searches of one solute's outer waters scatter by about 6 kJ/mol, which here is a standard deviation of about 1.3 in the value.", "log₁₀ K of binding": {"ωB97M-V": 2.1, "PBE0-D3(BJ)": 2.1, "r²SCAN-D4": 1.5}, "agreement": "The 3 methods agree in sign, and span 0.6, or 29% of ωB97M-V's value. They share the structures and the model of the water, whose errors aren't in that spread."}, {"model": "with no outer waters", "equation": "[Mg(H₂O)₆]²⁺ + NH₃ ⇌ [Mg(NH₃)(H₂O)₅]²⁺ + H₂O", "known_error": "Against 553 binding constants that were measured, or follow from measured constants, ωB97M-V's values with no outer waters were 9.3 powers of ten off on average (185% of their mean size), with a mean error of +9.3. The other methods' average misses were: PBE0-D3(BJ) 10.0, r²SCAN-D4 10.1, LC-ωPBE-D3(BJ) 10.4, CCSD(T) 9.1 (on 188). Between like-charged cases that differ only in the ion or the ligand, the 2741 changes were off by 121% of their measured mean size, and 93% of the 1754 of a power of ten or more had the right sign. Within one oxidation state, the 2708 changes were off by 120% of their measured mean size, and 93% of the 1736 of a power of ten or more had the right sign. The check of ωB97M-V, whose marks were 2 powers of ten, 50% and 85%, was missed. For the 270 with a ligand that we class, like this one, as binding by one donor, the mean error was +6.9, with a standard deviation of 5.1. For the 78 with this case's charges, the mean error was +4.3, with a standard deviation of 3.5. For the 8 with this ion, the mean error was +10.5, with a standard deviation of 6.7. For the 23 with this ligand, the mean error was +3.0, with a standard deviation of 1.5.", "log₁₀ K of binding": {"ωB97M-V": 1.7, "PBE0-D3(BJ)": 2.3, "r²SCAN-D4": 1.8, "LC-ωPBE-D3(BJ)": 2.4}, "agreement": "The 4 methods agree in sign, and span 0.7, or 41% of ωB97M-V's value. They share the structures and the model of the water, whose errors aren't in that spread.", "in_another_continuum": {"ωB97M-V in C-PCM": 2.2}}], "free_energy's_parts_kJ_per_mol": {"ωB97M-V energy in a vacuum": -19.0, "ωB97M-V SMD solvation": -2.3, "B3LYP-D4 nuclear motion, with spin and symmetry": 11.4, "total with no outer waters": -9.9, "ωB97M-V change to the model with outer waters": -2.1, "total with 12 outer waters": -12.0}, "species": [{"species": "[Mg(H₂O)₆]²⁺", "spin": "singlet", "coordination_number": 6, "shape": "octahedral", "bonds_to_the_centre": [{"donor": "H₂O", "B3LYP-D4_lengths_Å": [2.085, 2.085, 2.086, 2.086, 2.086, 2.086], "ωB97M-V_bond_orders": [0.09, 0.09, 0.09, 0.09, 0.09, 0.09]}], "ωB97M-V_charges_e": {"Mg": 1.67, "H₂O, on average": 0.06}, "most_positive_proton": {"on": "O", "ωB97M-V_charge_e": 0.436, "B3LYP-D4_bond_length_Å": 0.97}, "ωB97M-V_levels_eV": {"highest filled": -12.231, "lowest empty": 0.372}, "ωB97M-V_dipole_D": 0.16, "ωB97M-V_SMD_solvation_energy_kJ_per_mol": -878.1, "B3LYP-D4_zero_point_energy_kJ_per_mol": 380.1, "B3LYP-D4_symmetric_stretch_of_the_bonds_to_the_centre_cm⁻¹": 332, "symmetry_number": 24, "searched": {"relaxations by the learned potential": 264, "constitutions ranked by DFT": 9, "forms that DFT began to relax": 6}, "other_forms": [{"form": "[Mg(H₂O)₅]²⁺", "spin": "singlet", "shape": "trigonal bipyramidal", "donors": {"H₂O": 5}, "free_energy_above_it_with_no_outer_waters_kJ_per_mol": {"ωB97M-V": 18.7, "PBE0-D3(BJ)": 16.6, "r²SCAN-D4": 20.1, "LC-ωPBE-D3(BJ)": 15.7}}], "its_clusters_with_outer_waters": [{"hydrogen_bonds_given_to_the_outer_waters": 10, "hydrogen_bonds_taken_from_them": 3, "ωB97M-V_charge_on_them_e": 0.54, "B3LYP-D4_bonds_to_the_centre_Å": {"H₂O": [2.044, 2.091, 2.097, 2.108, 2.116, 2.134]}, "ωB97M-V_chemical_potential_less_that_with_no_outer_waters_kJ_per_mol": -10.9}, {"hydrogen_bonds_given_to_the_outer_waters": 11, "hydrogen_bonds_taken_from_them": 4, "ωB97M-V_charge_on_them_e": 0.52, "B3LYP-D4_bonds_to_the_centre_Å": {"H₂O": [2.077, 2.101, 2.101, 2.102, 2.118, 2.119]}, "ωB97M-V_chemical_potential_less_that_with_no_outer_waters_kJ_per_mol": -5.4}, {"hydrogen_bonds_given_to_the_outer_waters": 11, "hydrogen_bonds_taken_from_them": 4, "ωB97M-V_charge_on_them_e": 0.55, "B3LYP-D4_bonds_to_the_centre_Å": {"H₂O": [2.08, 2.086, 2.103, 2.107, 2.119, 2.124]}, "ωB97M-V_chemical_potential_less_that_with_no_outer_waters_kJ_per_mol": -5.2}]}, {"species": "NH₃", "spin": "singlet", "most_positive_proton": {"on": "N", "ωB97M-V_charge_e": 0.304, "B3LYP-D4_bond_length_Å": 1.023}, "ωB97M-V_most_negative_donor's_charge_e": -0.91, "ωB97M-V_levels_eV": {"highest filled": -10.225, "lowest empty": 1.528}, "ωB97M-V_dipole_D": 2.06, "ωB97M-V_SMD_solvation_energy_kJ_per_mol": -13.8, "B3LYP-D4_zero_point_energy_kJ_per_mol": 88.7, "symmetry_number": 3, "searched": {"relaxations by the learned potential": 88, "constitutions ranked by DFT": 1, "forms that DFT began to relax": 1}, "its_clusters_with_outer_waters": [{"hydrogen_bonds_given_to_the_outer_waters": 0, "hydrogen_bonds_taken_from_them": 1, "ωB97M-V_charge_on_them_e": -0.11, "ωB97M-V_chemical_potential_less_that_with_no_outer_waters_kJ_per_mol": 13.4}, {"hydrogen_bonds_given_to_the_outer_waters": 0, "hydrogen_bonds_taken_from_them": 1, "ωB97M-V_charge_on_them_e": -0.12, "ωB97M-V_chemical_potential_less_that_with_no_outer_waters_kJ_per_mol": 7.4}, {"hydrogen_bonds_given_to_the_outer_waters": 1, "hydrogen_bonds_taken_from_them": 1, "ωB97M-V_charge_on_them_e": -0.1, "ωB97M-V_chemical_potential_less_that_with_no_outer_waters_kJ_per_mol": 12.0}]}, {"species": "[Mg(NH₃)(H₂O)₅]²⁺", "spin": "singlet", "coordination_number": 6, "shape": "octahedral", "opposite_each_other": ["H₂O and H₂O", "H₂O and H₂O", "H₂O and NH₃"], "bonds_to_the_centre": [{"donor": "NH₃", "B3LYP-D4_lengths_Å": [2.158], "ωB97M-V_bond_orders": [0.12]}, {"donor": "H₂O", "B3LYP-D4_lengths_Å": [2.093, 2.093, 2.1, 2.1, 2.101], "ωB97M-V_bond_orders": [0.09, 0.09, 0.09, 0.09, 0.09]}], "ωB97M-V_charges_e": {"Mg": 1.66, "NH₃": 0.07, "H₂O, on average": 0.05}, "most_positive_proton": {"on": "O", "ωB97M-V_charge_e": 0.435, "B3LYP-D4_bond_length_Å": 0.97}, "ωB97M-V_levels_eV": {"highest filled": -11.855, "lowest empty": 0.37}, "ωB97M-V_dipole_D": 3.34, "ωB97M-V_SMD_solvation_energy_kJ_per_mol": -863.5, "B3LYP-D4_zero_point_energy_kJ_per_mol": 417.0, "symmetry_number": 4, "searched": {"relaxations by the learned potential": 264, "constitutions ranked by DFT": 10, "forms that DFT began to relax": 6}, "other_forms": [{"form": "[Mg(NH₃)(H₂O)₄]²⁺", "spin": "singlet", "shape": "trigonal bipyramidal", "donors": {"NH₃": 1, "H₂O": 4}, "free_energy_above_it_with_no_outer_waters_kJ_per_mol": {"ωB97M-V": 16.7, "PBE0-D3(BJ)": 14.5, "r²SCAN-D4": 18.3, "LC-ωPBE-D3(BJ)": 13.7}}], "B3LYP-D4_harmonic_wavenumbers_cm⁻¹": "36 72 87 90 103 108 129 135 149 154 159 163 167 180 191 247 254 261 272 276 282 283 329 390 398 412 468 481 485 505 515 532 537 1198 1575 1577 1581 1587 1588 1592 1594 3452 3556 3560 3763 3764 3764 3765 3766 3837 3837 3838 3838 3840", "B3LYP-D4_atoms_Å": "Mg 0.000 0.000 0.000; N 0.218 1.561 -1.474; H 0.830 2.320 -1.164; H -0.671 2.005 -1.725; H 0.616 1.218 -2.353; O -2.053 0.367 0.174; O -0.202 -1.529 1.427; O -0.380 -1.433 -1.488; O 2.050 -0.397 -0.147; O 0.325 1.343 1.581; H -2.567 0.695 -0.580; H -2.618 -0.290 0.611; H -0.079 -2.455 1.165; H 0.215 -1.445 2.299; H -1.182 -1.977 -1.447; H 0.328 -2.031 -1.774; H 2.477 -0.970 0.509; H 2.693 0.303 -0.342; H -0.384 1.512 2.221; H 1.139 1.273 2.106", "its_clusters_with_outer_waters": [{"hydrogen_bonds_given_to_the_outer_waters": 9, "hydrogen_bonds_taken_from_them": 4, "ωB97M-V_charge_on_them_e": 0.46, "B3LYP-D4_bonds_to_the_centre_Å": {"NH₃": [2.181], "H₂O": [2.068, 2.108, 2.114, 2.117, 2.156]}, "ωB97M-V_chemical_potential_less_that_with_no_outer_waters_kJ_per_mol": -7.4}], "the_first_cluster's_B3LYP-D4_atoms_Å": "Mg 0.000 0.000 0.000; N 0.556 1.609 -1.364; H 1.327 1.338 -1.979; H 0.876 2.441 -0.864; H -0.198 1.921 -1.980; O -2.007 0.284 -0.610; O -0.639 -1.503 1.342; O 0.265 -1.481 -1.477; O 1.982 -0.031 0.588; O -0.277 1.363 1.647; H -2.163 0.498 -1.571; H -2.607 -0.462 -0.386; H -0.407 -2.456 1.194; H -0.421 -1.308 2.282; H -0.442 -2.172 -1.508; H 1.120 -1.982 -1.468; H 2.274 -0.580 1.359; H 2.691 -0.100 -0.095; H -1.156 1.824 1.613; H 0.390 2.067 1.679; O 2.633 -1.565 2.731; H 1.803 -1.380 3.213; H 2.514 -2.436 2.288; O 2.424 -3.825 1.115; H 1.462 -4.058 1.038; H 2.880 -4.647 1.353; O 3.799 -0.364 -1.429; H 3.534 -1.311 -1.511; H 4.733 -0.381 -1.171; O -2.287 0.919 -3.209; H -3.063 0.530 -3.641; H -1.506 0.456 -3.605; O 0.007 -0.340 -3.989; H -0.091 -1.054 -4.637; H 0.156 -0.794 -3.125; O 0.190 -0.459 3.728; H 0.016 0.361 3.216; H -0.359 -0.403 4.524; O -1.669 -3.410 -1.404; H -2.064 -3.816 -2.190; H -2.407 -3.007 -0.890; O -0.222 -4.140 0.842; H -0.774 -4.688 1.450; H -0.691 -4.118 -0.021; O -2.717 2.353 1.086; H -3.451 2.106 1.669; H -2.667 1.638 0.409; O -3.198 -1.978 0.366; H -4.003 -2.096 0.892; H -2.453 -1.881 1.000; O -1.695 -5.645 2.603; H -2.451 -6.095 2.195; H -2.088 -5.099 3.302; O 2.633 -2.831 -1.412; H 2.659 -3.260 -0.519; H 2.761 -3.542 -2.058"}], "run_times": ["a search by a learned potential (OrbMol-v2, with a cheap continuum), with single points by B3LYP-D4 in C-PCM water in PySCF, 4 runs (3 to 23 atoms): 18 to 225 s each on 8 vCPUs (AMD EPYC, Intel Xeon).", "relaxation of the likeliest forms by B3LYP-D4 in C-PCM water, in PySCF, 3 runs (16 to 20 atoms): 117 to 437 s each on 8 vCPUs (AMD EPYC).", "a search by a learned potential (OrbMol-v2, with a cheap continuum), with single points and forces by B3LYP-D4 in C-PCM water in PySCF, 2 runs (22 to 23 atoms): 144 to 237 s each on 8 vCPUs (AMD EPYC, Intel Xeon).", "relaxation of the likeliest forms by B3LYP-D4 in C-PCM water, in PySCF, 2 runs (3 to 4 atoms): 17 to 23 s each on 4 vCPUs (AMD EPYC).", "vibrations by B3LYP-D4 in C-PCM water, in PySCF, 2 runs (3 to 4 atoms): 5 to 7 s each on 4 vCPUs (AMD EPYC).", "def2-TZVPD single points in PySCF, in four functionals in SMD water, and in ωB97M-V also in C-PCM and a vacuum, 9 runs (3 to 20 atoms): 11 to 314 s each on 4 vCPUs (AMD EPYC).", "vibrations by B3LYP-D4 in C-PCM water, in PySCF, 4 runs (16 to 20 atoms): 123 to 293 s each on 16 vCPUs (AMD EPYC, Intel Xeon).", "a search of outer waters by a learned potential (OrbMol-v2, with a cheap continuum), 7 runs (40 to 56 atoms): 514 to 1,400 s each on 32 vCPUs (AMD EPYC, Intel Xeon).", "relaxation with outer waters by B3LYP-D4 in C-PCM water, in PySCF, 7 runs (40 to 56 atoms): 252 to 655 s each on 16 vCPUs (AMD EPYC).", "vibrations with outer waters by B3LYP-D4 in C-PCM water, in PySCF, 11 runs (40 to 56 atoms): 763 to 2,980 s each on 32 vCPUs (AMD EPYC, Intel Xeon).", "def2-TZVPD single points in PySCF, in three functionals in SMD water, 4 runs (55 to 56 atoms): 853 to 1,155 s each on 16 vCPUs (AMD EPYC, Intel Xeon).", "def2-TZVPD single points in PySCF, in three functionals in SMD water, 3 runs (40 atoms): 663 to 699 s each on 8 vCPUs (AMD EPYC)."]}